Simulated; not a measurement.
{"formula": "Y11Nb3O24", "space_group": "P1", "property": "Seebeck coefficient against doping and temperature", "of": {"carriers": "holes"}, "method": {"name": "Boltzmann equation at a constant relaxation time, on r²SCAN's bands with spin–orbit coupling", "program": "The DFT code and BoltzTraP2 26.3.1", "known_error": "In our only tests with gaps over 1 eV in r²SCAN, on three oxides and TiCoSb, whose gaps reach 2.2 eV, it fell short of all 14 measured coefficients, typically by a third."}, "notes": ["BoltzTraP2 interpolated the bands from 96 k-points that symmetry leaves distinct, and misses further points near the edges by about 3 meV.", "Each mass is that of one parabolic band with as many holes and the same conductivity or Seebeck coefficient.", "The values without an axis are for grains of all orientations side by side. In so low a symmetry the axes are the conductivity's principal ones, which are found anew at each doping and temperature.", "While one sign of carrier conducts, the coefficient depends on how the relaxation time changes with energy, and not on its length. The second set of values has scattering in proportion to the density of states, which in doped crystals missed measurements by more, nearly always falling short, and sometimes had the wrong sign.", "Doping only moves the Fermi level in the static crystal's bands, which is crude at 10²¹ per cm³. Phonon drag and polarons are left out, and whether the crystal can be so doped or so heated isn't calculated.", "The remaining notes are on the crystal's structure and ground state.", "In a wide-gap oxide of Ti, V, Nb, Ta, Mo or W, the gap in r²SCAN is typically 0 to 15% below the measured edge of absorption, by our tests."], "caution": "Some of these results are doubtful; see the notes after them.", "values": {"net_doping_per_cm3": [1e+18, 1e+19, 1e+20, 1e+21], "seebeck_coefficient_microvolt_per_K": {"300 K": [742, 543, 345, 143], "600 K": [781, 582, 384, 182], "900 K": [808, 609, 411, 211]}, "seebeck_coefficient_with_scattering_by_density_of_states_microvolt_per_K": {"300 K": [732, 533, 336, 140], "600 K": [775, 577, 378, 177], "900 K": [800, 602, 403, 202]}, "seebeck_coefficient_by_axis_microvolt_per_K": {"best conducting": {"300 K": [747, 548, 349, 145], "600 K": [776, 577, 378, 174], "900 K": [797, 598, 400, 197]}, "second": {"300 K": [732, 534, 335, 132], "600 K": [782, 584, 385, 187], "900 K": [817, 619, 421, 223]}, "third": {"300 K": [735, 537, 339, 148], "600 K": [798, 600, 402, 204], "900 K": [833, 635, 437, 238]}}, "conductivity_over_relaxation_time_1e18_per_ohm_m_s": {"300 K": [0.003, 0.03, 0.3, 2.6], "600 K": [0.002, 0.02, 0.2, 1.8], "900 K": [0.0014, 0.014, 0.14, 1.3]}, "conductivity_over_relaxation_time_by_axis_1e18_per_ohm_m_s": {"best conducting": {"300 K": [0.0057, 0.057, 0.56, 5.1], "600 K": [0.0038, 0.038, 0.37, 3.3], "900 K": [0.0026, 0.026, 0.26, 2.3]}, "second": {"300 K": [0.002, 0.02, 0.19, 1.6], "600 K": [0.0013, 0.013, 0.12, 1.1], "900 K": [0.00092, 0.0092, 0.091, 0.84]}, "third": {"300 K": [0.0014, 0.014, 0.14, 1.2], "600 K": [0.00098, 0.0098, 0.097, 0.89], "900 K": [0.00077, 0.0077, 0.077, 0.72]}}, "fermi_level_below_the_valence_band_top_eV": {"300 K": [-0.18, -0.12, -0.06, 0.02], "600 K": [-0.39, -0.28, -0.16, -0.03], "900 K": [-0.63, -0.45, -0.27, -0.08]}, "conductivity_mass_in_electron_masses": {"300 K": [9.4, 9.4, 9.5, 11], "600 K": [14, 14, 14, 16], "900 K": [20, 20, 20, 22]}, "seebeck_mass_in_electron_masses": {"300 K": [6.8, 6.8, 6.7, 5.7], "600 K": [4.6, 4.6, 4.6, 4.1], "900 K": [3.8, 3.8, 3.8, 3.5]}, "highest_power_factor_over_relaxation_time_1e10_W_per_m_K2_s": {"300 K": 5.9, "600 K": 6.0, "900 K": 5.7}, "doping_at_that_power_factor_per_cm3": {"300 K": 6e+20, "600 K": 8e+20, "900 K": 1e+21}, "seebeck_coefficient_at_that_power_factor_microvolt_per_K": {"300 K": 190, "600 K": 199, "900 K": 211}, "gap_of_these_bands_eV": 3.73}, "structure": {"cell": {"a": 8.298, "b": 8.341, "c": 8.4, "alpha": 70.84, "beta": 72.43, "gamma": 71.55}, "sites": [["Y", "1a", 0, 0, 0], ["Y", "1a", 0.0204, 0.8065, 0.6688], ["Y", "1a", 0.1928, 0.3597, 0.8846], ["Y", "1a", 0.2224, 0.1716, 0.547], ["Y", "1a", 0.3222, 0.9756, 0.2096], ["Y", "1a", 0.4964, 0.4984, 0.4829], ["Y", "1a", 0.5272, 0.3044, 0.1543], ["Y", "1a", 0.6888, 0.8657, 0.3792], ["Y", "1a", 0.715, 0.6658, 0.0452], ["Y", "1a", 0.8331, 0.4644, 0.6923], ["Y", "1a", 0.8868, 0.1964, 0.3512], ["Nb", "1a", 0.1001, 0.5956, 0.2815], ["Nb", "1a", 0.4001, 0.6835, 0.8271], ["Nb", "1a", 0.6059, 0.0815, 0.7666], ["O", "1a", 0.0108, 0.3782, 0.4073], ["O", "1a", 0.034, 0.2408, 0.7827], ["O", "1a", 0.0963, 0.1706, 0.1104], ["O", "1a", 0.1175, 0.0065, 0.4537], ["O", "1a", 0.1865, 0.802, 0.1727], ["O", "1a", 0.2107, 0.8894, 0.7831], ["O", "1a", 0.2713, 0.5255, 0.0262], ["O", "1a", 0.2862, 0.5992, 0.6936], ["O", "1a", 0.3163, 0.4416, 0.3597], ["O", "1a", 0.3969, 0.2278, 0.6747], ["O", "1a", 0.4436, 0.0749, 0.354], ["O", "1a", 0.4725, 0.1635, 0.9811], ["O", "1a", 0.5074, 0.8576, 0.8767], ["O", "1a", 0.5357, 0.7502, 0.2789], ["O", "1a", 0.5816, 0.6678, 0.6145], ["O", "1a", 0.6076, 0.5138, 0.9248], ["O", "1a", 0.6816, 0.417, 0.2542], ["O", "1a", 0.6988, 0.2913, 0.6364], ["O", "1a", 0.7441, 0.9874, 0.5636], ["O", "1a", 0.777, 0.0915, 0.1902], ["O", "1a", 0.8136, 0.9446, 0.8689], ["O", "1a", 0.9042, 0.7136, 0.1715], ["O", "1a", 0.9418, 0.5673, 0.8504], ["O", "1a", 0.9678, 0.6764, 0.486]], "relaxed_in": "r²SCAN", "starting_structure": "a guess, made by putting other elements into another crystal's structure, and relaxing or resizing it with learned potentials"}, "ground_state": {"method": "r²SCAN", "program": "dft", "energy_above_hull_meV_per_atom": 0, "magnetic_order": "none"}, "notes_on_the_results": {"notes": ["The holes are so heavy that they may hop rather than move in bands, which the calculation assumes.", "The bands have a gap of 3.73 eV, against a gap of 3.73 eV without spin–orbit coupling.", "Within 0.3 eV of their top, the valence bands have maxima at the zone-boundary point k = (0, 0.5, 0.5) (one valley, in one spin–orbit branch), at the zone-boundary point k = (0.5, 0, 0) (one valley, in one spin–orbit branch), at the zone-boundary point k = (0, 0.5, 0.5) (one valley, 0.07 eV lower), at the zone-boundary point k = (0, 0.5, 0) (one valley, 0.12 eV lower) and further off at other points. Here k is in the reciprocal axes of the conventional cell. Valleys with a barrier of under 15 meV between them count as one. Where the coupling parts the spins, a valley that is named for a point may lie beside it.", "The highest power factor is sought among the dopings of 10¹⁷ to 10²¹ per cm³ that give the coefficient the carriers' own sign, and leave the Fermi level within 0.5 eV of the gap. At 900 K it is still rising at one of those limits."]}, "run_times": {"this_property": ["r²SCAN+SOC single point with band energies, 2 runs (38 atoms, 3×3×3 k-mesh): 80 s (bands at 42 k-points) and 7.2 min (bands at 94 k-points) on 16 vCPUs.", "BoltzTraP2, band interpolation and Boltzmann transport (38 atoms, 68 bands, 96 irreducible k-points): 8 s on 4 vCPUs (AMD EPYC).", "BoltzTraP2, band interpolation and search for valleys (38 atoms, 68 bands, 96 irreducible k-points): 3 s on 4 vCPUs (AMD EPYC).", "Together these used 2.3 vCPU-hours."]}}